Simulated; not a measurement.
{"formula": "K3TeO3F3", "space_group": "R3", "property": "effective masses", "method": {"name": "r²SCAN without spin–orbit coupling or phonons, as the bare bands' conductivity masses, averaged over each edge's carriers at 300 K", "program": "The DFT code and BoltzTraP2 26.3.1", "known_error": "We have no test on bands as narrow as its holes', whose masses depend strongly on the functional, and whose real carriers often hop as small polarons, while in our tests the electrons' masses of 12 semiconductors were 8% off HSE06's."}, "notes": ["A carrier's mass is the harmonic mean over directions.", "The distance to the next band is the least at one k-point, among the states within 0.1 eV of the edge.", "A density-of-states mass gives the effective density of states at 300 K, and can lie under the conductivity mass where a band isn't parabolic.", "Values are capped at 50 mₑ. A heavier mass is only rough, and the interpolation's noise can make it far too light.", "Coordinates of k are in the reciprocal axes of the conventional cell.", "The remaining notes are on the crystal's structure and ground state.", "The gap in r²SCAN is typically 20 to 30% too narrow, by our tests."], "structure": {"cell": {"a": 6.275, "c": 15.054}, "sites": [["K", "3a", 0, 0, 0], ["K", "3a", 0, 0, 0.2341], ["K", "3a", 0, 0, 0.4956], ["Te", "3a", 0, 0, 0.7473], ["O", "9b", 0.0407, 0.4463, 0.4658], ["F", "9b", 0.1373, 0.7273, 0.3207]], "relaxed_in": "r²SCAN", "starting_structure": "a calculated one from the Open Quantum Materials Database"}, "values": {"electron_mass_mₑ": 0.81, "electron_masses_by_direction_mₑ": {"in the ab plane": 0.83, "along c": 0.76}, "electron_density_of_states_mass_mₑ": 0.78, "effective_density_of_conduction_states_at_300_K_per_cm3": 1.7e+19, "conduction_bottom_at": "Γ", "distance_to_the_next_conduction_band_eV": 3.24, "hole_mass_mₑ": 50, "hole_masses_by_direction_mₑ": {"in the ab plane": 34, "along c": "over 50"}, "hole_density_of_states_mass_mₑ": 39, "effective_density_of_valence_states_at_300_K_per_cm3": 6.2e+21, "valence_top_at": "near k = (0.01, 0.24, 0.07)", "distance_to_the_next_valence_band_eV": 0.13}, "ground_state": {"method": "r²SCAN", "program": "dft", "energy_above_hull_meV_per_atom": 0, "magnetic_order": "none"}, "notes_on_the_results": {"notes": ["The valence band comes within 0.02 eV of its top at Γ too.", "Holes, whose edge lies at a point near k = (0.01, 0.24, 0.07): 34.3 mₑ in the ab plane and 470 along c, with a harmonic mean of 49.7. Their band comes within 0.02 eV of that edge at Γ, where the gap counts as direct. Their density-of-states mass, with all bands and valleys, is 39.3 mₑ. At the edge's own wavevector, the next band lies 0.17 eV lower. Among the states within 0.1 eV of the edge, that vertical distance falls to about 0.13 eV."]}, "run_times": {"this_property": ["r²SCAN single point with band energies, 3 runs (10 atoms, 4×4×4 k-mesh): from 6 s (bands at 1 k-point) to 32 s (bands at 91 k-points) on 4 vCPUs, summing to 62 s.", "r²SCAN single point with band energies, 3 runs (10 atoms, 4×4×4 k-mesh): from 10 s (bands at 217 k-points) to 28 s (bands at 320 k-points) on 16 vCPUs (Intel Xeon), summing to 53 s.", "BoltzTraP2, band interpolation and Boltzmann transport (10 atoms, 4 bands, 340 irreducible k-points): 5 s on 4 vCPUs (Intel Xeon).", "Together these used 19 vCPU-minutes."]}}